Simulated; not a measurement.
{"formula": "Mo2Se3S", "space_group": "P3m1", "property": "point defect", "of": {"defect": "S vacancy"}, "method": {"name": "DD-RSH-CAM supercell at one k-point, with the atoms held where r²SCAN+rVV10 left them after a search in PBEsol, and corrected for its size", "program": "VASP 6.6.1, with our DFT code for the band gap and the permittivities, and pydefect 0.10.1 for the correction", "known_error": "Seven anion vacancies' levels were 0.2 eV from measured ones on average."}, "notes": ["Charges from +2 to −2 were calculated, in a supercell of 54 atoms whose images lie 9.8 Å apart. There, at one mean-value k-point, away from Γ, VASP relaxed nine defect structures with PBEsol, and then, with r²SCAN+rVV10, the best at each charge that the defect held. A relaxation stops, often at its first step in the second functional, once it is predicted to gain under 4 meV more in the first or 8 meV in the second, and that gain is counted. One that runs out of steps may have up to 50 meV left. The size correction (after Kumagai and Oba) uses a static permittivity of 6.6 to 16.1 by axis.", "VASP then ran DD-RSH-CAM on three of the defect's structures and on the perfect cell, with the atoms held. Those are the states that were stable in r²SCAN or might become so, and the hybrid hasn't tested any other charge. The valence-band top is the perfect cell's highest level, moved by r²SCAN's step from its k-point to the true top, and the gap of 1.2 eV is DD-RSH-CAM's by our DFT code. DD-RSH-CAM's share of exact exchange falls from 100% at short range to 8% at long range, which is the inverse of the crystal's electronic permittivity, and is half way between at 0.4 Å. Where a band edge is made of d levels whose shell isn't full, DD-RSH-CAM's gap can be far too wide: by 1 to 3 eV in the monoxides from MnO to NiO (Liu et al., 2020, J. Phys.: Condens. Matter 32, 015502). In our tests it is 0.7 eV too wide in TiO₂, whose shell is empty, and in LiCoO₂, whose cobalt has no moment, it is 6.5 eV where HSE06 gives 4.2."], "caution": "The crystal's structure or ground state is in some doubt; see the notes after the results.", "structure": {"cell": {"a": 3.271, "c": 12.923}, "sites": [["Mo", "1a", 0, 0, 0], ["Mo", "1b", "1/3", "2/3", 0.4902], ["Se", "1a", 0, 0, 0.361], ["Se", "1a", 0, 0, 0.6193], ["Se", "1b", "1/3", "2/3", 0.8699], ["S", "1b", "1/3", "2/3", 0.117]], "relaxed_in": "r²SCAN+rVV10", "starting_structure": "a calculated one from the Open Quantum Materials Database"}, "values": {"host_band_gap_eV": 1.23, "stable_charges": [0, -1], "transition_levels": [{"charges": "0/-1", "above_valence_band_eV": 0.72, "below_conduction_band_eV": 0.51}]}, "ground_state": {"method": "r²SCAN+rVV10", "program": "our DFT code", "energy_above_hull_meV_per_atom": 7, "magnetic_order": "none"}, "notes_on_the_results": {"notes": ["As the Fermi level rises through the gap, the defect's charge goes from 0 to −1. (0/−1) lies 0.72 eV above the valence-band top and 0.51 eV below the conduction-band bottom. No positive state was found to be stable in the gap.", "Counting from the valence-band top, the study from r²SCAN+rVV10's energies, in HSE06's gap of 1.2 eV, has (0/−1) at 0.87 eV. That puts (0/−1) 0.35 eV below HSE06's conduction-band bottom.", "At a charge of 0, its 3 nearest Mo (at first 2.42 Å away) move by under 0.05 Å on average. At a charge of −1, with one unpaired electron and 83% of the atoms' spin on three Mo, its 3 nearest Mo (at first 2.42 Å away) move by under 0.05 Å on average.", "The remaining notes are on the crystal's structure and ground state.", "At its size, the gap in r²SCAN+rVV10 is typically 20 to 40% too narrow, by our tests, and can be under half the real one."]}, "run_times": {"this_property": ["Our DFT code, r²SCAN DFPT permittivity and Born charges with their ground state (6 atoms, 225 k-points, 225-point k-mesh for the density and further k-points of its own for the field's response): 12 s on 16 vCPUs (AMD EPYC).", "Our DFT code, RPA@r²SCAN dielectric matrix at one q-point with its ground state (6 atoms, 9 k-points, 1,075 empty bands, 150 eV screening cutoff): 21 s on 16 vCPUs (AMD EPYC).", "Our DFT code, DD-RSH-CAM single point, 2 runs (6 atoms, 144 k-points): 37 to 49 s each on 16 vCPUs (AMD EPYC).", "Our DFT code, DD-RSH-CAM's screened stand-in single point with band energies (6 atoms, 144 k-points, bands at 2 k-points): 52 s on 16 vCPUs (AMD EPYC).", "Our DFT code, r²SCAN single point, 2 runs (6 atoms): 4 s (98 k-points) and 7 s (432 k-points) on 4 vCPUs (AMD EPYC).", "Our DFT code, r²SCAN single point with band energies, 3 runs (6 atoms, 225 k-points): from 5 s (bands at 12 k-points) to 13 s (bands at 123 k-points) on 4 vCPUs (AMD EPYC), summing to 27 s.", "Our DFT code, HSE06 single point with band energies (6 atoms, 144 k-points, bands at 2 k-points): 42 s on 16 vCPUs (AMD EPYC).", "Our DFT code, HSE06 single point (6 atoms, 144 k-points): 31 s on 16 vCPUs (AMD EPYC).", "Our DFT code, r²SCAN DFPT Γ-point phonons, permittivity and Born charges with their ground state (6 atoms, 225 k-points, 225-point k-mesh for the density and further k-points of its own for the field's response): 28 s on 16 vCPUs (AMD EPYC).", "pydefect, finite-size charge corrections, 11 runs: 1 to 2 s each on 4 vCPUs (AMD EPYC), summing to 20 s.", "Its runs, timed or not, include those on the perfect crystal, and the semilocal search for the defect's structures."]}}